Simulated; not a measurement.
{"formula": "Y3AmS6", "space_group": "P2_1/m", "property": "band gap", "method": {"name": "HSE06, without phonons or spin–orbit coupling", "program": "our DFT code", "known_error": "We have no test on such magnets, and in our tests on four magnetic dioxides of actinides HSE06 missed the measured gap by 0.3 eV on average."}, "notes": ["With americium this gap may depend on the code: in our one test, of its diiodide, VASP's was 0.4 eV narrower than our DFT code's.", "HSE06 with spin–orbit coupling isn't set up here for magnets.", "Spin–orbit coupling, which is left out, splits a partly filled f shell, and may change this gap markedly.", "The remaining notes are on the crystal's structure and ground state.", "Nearly all the compounds of Am from which the hull is built are copies of like elements' compounds, so a missing competing phase is likelier than usual.", "A partly filled 5f shell has several states in r²SCAN, and a calculation can end in one that is up to 0.1 eV per atom above the lowest, with another gap and another ranking of the magnetic orders. In our tests against measurement, r²SCAN bound trivalent americium too weakly, by about 0.8 eV for each Am atom, and tetravalent by 0.4. So it can make americium divalent where it really isn't.", "The ground state's moments on americium are the spins alone, without the orbital moments that spin–orbit coupling brings. In trivalent americium, the usual kind, the orbital moment cancels the spin, so americium may really have no moment.", "r²SCAN puts the filled 5f levels of americium too high and the empty ones too low, so the real gap may be much wider than r²SCAN's.", "r²SCAN can choose the wrong magnetic order, or give one to a crystal that really has none."], "caution": "The crystal's structure or ground state is in some doubt; see the notes after the results.", "values": {"band_gap_eV": 1.23, "gap_type": "direct", "valence_top_at": "Γ", "conduction_bottom_at": "Γ", "least_direct_gap_eV": 1.23, "band_gap_with_spin_orbit_eV": null}, "structure": {"cell": {"a": 11.097, "b": 3.98, "c": 11.282, "beta": 108.64}, "sites": [["Y", "2e", 0.0632, 0.25, 0.167], ["Y", "2e", 0.3402, 0.25, 0.9162], ["Y", "2e", 0.8205, 0.25, 0.4962], ["Am", "2e", 0.4518, 0.25, 0.3127], ["S", "2e", 0.0229, 0.25, 0.3879], ["S", "2e", 0.1027, 0.25, 0.9377], ["S", "2e", 0.3826, 0.25, 0.5398], ["S", "2e", 0.5816, 0.25, 0.9032], ["S", "2e", 0.6947, 0.25, 0.2486], ["S", "2e", 0.7598, 0.25, 0.7246]], "relaxed_in": "r²SCAN", "starting_structure": "a guess, made by putting other elements into another crystal's structure, with its cell estimated from like compounds, by learned potentials and a fit to DFT's volumes"}, "ground_state": {"method": "r²SCAN", "program": "our DFT code", "energy_above_hull_meV_per_atom": 16, "band_gap_eV": 0.07, "band_gap_with_spin_orbit_eV": 0.0, "magnetic_order": "ferromagnetic", "kind_of_order_is_decided_in_this_method": false}, "notes_on_the_results": {"notes": ["Both edges belong to the majority spin.", "The remaining notes are on the crystal's structure and ground state.", "The magnetic order is undecided, since the lowest states are too close to rank with confidence."]}, "run_times": {"this_property": ["Our DFT code, HSE06 single point with band energies, 2 runs (20 atoms, 18 k-points, bands at 9 k-points, spin-polarised): 12 to 13 min each on 16 vCPUs (Intel Xeon).", "Our DFT code, PBEsol+U single point, 2 runs (20 atoms, 8 k-points, spin-polarised): 35 to 50 s each on 4 vCPUs (Intel Xeon).", "Our DFT code, PBEsol+U single point (20 atoms, 8 k-points, spin-polarised): 50 s on 16 vCPUs (Intel Xeon).", "Our DFT code, PBEsol+U search for the lowest filling of the orbitals (20 atoms, 8 k-points, spin-polarised, light settings): 4.8 min on 4 vCPUs (Intel Xeon).", "Together these used 7.3 vCPU-hours."]}}